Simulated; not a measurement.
{"formula": "CaV2O(PO4)2", "space_group": "Pnma", "property": "lattice thermal conductivity", "of": {"temperature_K": 300}, "method": {"name": "the phonons' Boltzmann equation with three-phonon, four-phonon and isotope scattering but none by spins, and wave-like tunnelling between branches, on forces from r²SCAN+U", "program": "The DFT code, phono3py 4.13 and FourPhonon 1.3, with our own scripts for the force constants", "known_error": "In our test of r²SCAN near 300 K on 44 crystals that are bonded in three dimensions, it lay typically 13% above single crystals' measured values and 50% above polycrystals', and one in ten was off by a factor of 2. None of those was a metal or a magnet, or held hydrogen."}, "notes": ["The conductivity is a mean over directions, for the perfect lattice as it is at 0 K, whether or not that survives to this temperature.", "The force constants were fitted to the forces in 36 randomly displaced supercells, with Born charges found by perturbation theory with PBEsol+U, on the crystal as relaxed in that, with a U of 2.4 eV on V.", "The forces are those of the ferromagnetic state that was calculated, at 0 K. Heat that the spins carry is left out, and so is their scattering of phonons. That scattering would lower the lattice's part, above all where the spins are disordered. In our test at 300 K, MnF₂, MnO and MnTe, and NiO and Fe₂O₃ with a U, came out at 0.7 to 1.4 times their measured conductivities, but Cr₂O₃ at 3.4 times.", "The strongest bonds set the cubic forces' share, which says little of a loosely held atom.", "The carriers' medians are weighted by the heat that each mode carries, and that of the free path needn't be the product of the other two. These medians follow whichever modes still carry the heat, so more scattering can raise them.", "Branches are counted from the lowest at each wavevector.", "The phonons' mesh has 75 wavevectors, and a listed mode's share of the heat is that of all its equivalent wavevectors together. The modes nearest Γ also stand for the longer waves that the mesh misses, so their shares, and those of the lowest frequencies, depend on the mesh. The four-phonon rates are sampled at random, so the lifetime and share of a mode that is scattered mostly that way can be far off.", "Tunnelling between branches is in the conductivity, and is left out of the shares of the heat and of the medians.", "An element's sites are numbered in the order in which the structure lists them.", "The heat capacity and the diffusivity too are the vibrations' alone.", "Wavevectors q are in the reciprocal axes of the conventional cell.", "The remaining notes are on the crystal's structure and ground state.", "In our tests on oxides, the gap in r²SCAN with a U missed measured ones by 0.5 eV on average, and was about as often too wide as too narrow.", "r²SCAN+U can choose the wrong magnetic order, or give one to a crystal that really has none."], "caution": "The crystal's structure or ground state is in some doubt; see the notes after the results.", "values": {"conductivity_W_per_m_K": 2.1, "conductivity_by_axis_W_per_m_K": {"a": 2.2, "b": 2.7, "c": 1.4}, "isotopically_pure_conductivity_W_per_m_K": 2.1, "conductivity_in_100_nm_grains_W_per_m_K": 1.8, "conductivity_by_axis_within_one_100_nm_grain_W_per_m_K": {"a": 1.9, "b": 2.4, "c": 1.1}, "frequency_below_which_heat_is_carried_in_100_nm_grains_cm-1": {"50%": 89, "90%": 332}, "percent_of_heat_by_the_lowest_three_branches_in_100_nm_grains": 38, "lattice_thermal_diffusivity_mm2_per_s": 0.89, "isochoric_heat_capacity_MJ_per_m3_K": 2.31, "heat_carriers": {"median_free_path_nm": 6.8, "median_speed_km_per_s": 2.8, "median_lifetime_ps": 2.3, "percent_of_heat_capacity_that_carries_half_the_heat": 0.82}, "frequency_below_which_heat_is_carried_cm-1": {"50%": 70, "90%": 309}, "percent_of_heat_by_frequency_cm-1": {"0 to 50": 31, "50 to 100": 30, "100 to 150": 10, "150 to 200": 8, "200 to 250": 6, "250 to 300": 4, "300 to 350": 4, "350 to 400": 3, "over 400": 4}, "percent_of_heat_by_branch": {"1": 20, "2": 19, "3": 8, "4": 3, "5": 4, "6": 6, "7 to 168": 42}, "modes_that_carry_the_most_heat": [{"branch": 2, "at": "q = (0, 0, 1/5)", "equivalent_wavevectors": 2, "frequency_cm-1": 27, "speed_km_per_s": 2.9, "lifetime_ps": 31, "percent_of_heat": 5.6}, {"branch": 1, "at": "q = (0, 1/5, 0)", "equivalent_wavevectors": 2, "frequency_cm-1": 31, "speed_km_per_s": 2.9, "lifetime_ps": 24, "percent_of_heat": 5.4}, {"branch": 2, "at": "q = (1/3, 0, 1/5)", "equivalent_wavevectors": 4, "frequency_cm-1": 43, "speed_km_per_s": 3.7, "lifetime_ps": 9.8, "percent_of_heat": 5.1}, {"branch": 1, "at": "q = (0, 1/5, 1/5)", "equivalent_wavevectors": 4, "frequency_cm-1": 52, "speed_km_per_s": 3.8, "lifetime_ps": 8.1, "percent_of_heat": 4.8}, {"branch": 2, "at": "q = (1/3, 0, 0)", "equivalent_wavevectors": 2, "frequency_cm-1": 34, "speed_km_per_s": 4.3, "lifetime_ps": 12, "percent_of_heat": 4.0}, {"branch": 3, "at": "q = (1/3, 1/5, 0)", "equivalent_wavevectors": 4, "frequency_cm-1": 56, "speed_km_per_s": 3.1, "lifetime_ps": 8.7, "percent_of_heat": 3.3}, {"branch": 1, "at": "q = (1/3, 1/5, 0)", "equivalent_wavevectors": 4, "frequency_cm-1": 40, "speed_km_per_s": 3.0, "lifetime_ps": 8.5, "percent_of_heat": 3.1}, {"branch": 1, "at": "q = (1/3, 0, 0)", "equivalent_wavevectors": 2, "frequency_cm-1": 24, "speed_km_per_s": 2.5, "lifetime_ps": 19, "percent_of_heat": 2.4}], "heat_capacity_weighted_anharmonic_linewidth_percent_of_frequency": 3.4, "cubic_forces_at_classical_thermal_displacements_percent_of_harmonic": 13, "four_phonon_percent_of_heat_carrying_phonons_scattering": 23, "tunnelling_percent_of_conductivity": 34}, "structure": {"cell": {"a": 14.141, "b": 6.485, "c": 7.335}, "sites": [["Ca", "4c", 0.2192, 0.25, 0.1137], ["V", "4a", 0, 0, 0], ["V", "4c", 0.1189, 0.25, 0.6494], ["P", "4c", 0.3095, 0.25, 0.6143], ["P", "4c", 0.4314, 0.25, 0.1391], ["O", "4c", 0.0074, 0.25, 0.505], ["O", "4c", 0.0567, 0.25, 0.8775], ["O", "4c", 0.2357, 0.25, 0.4596], ["O", "4c", 0.2486, 0.25, 0.7883], ["O", "4c", 0.4816, 0.25, 0.3271], ["O", "8d", 0.1281, 0.5549, 0.1092], ["O", "8d", 0.1347, 0.5636, 0.6294]], "relaxed_in": "r²SCAN+U (U = 1 eV on V)", "starting_structure": "a measured one from the Crystallography Open Database"}, "ground_state": {"method": "r²SCAN+U", "program": "dft", "energy_above_hull_meV_per_atom": 0, "magnetic_order": "ferromagnetic", "kind_of_order_is_decided_in_this_method": false}, "notes_on_the_results": {"notes": ["The conductivity would be 30% higher without four-phonon scattering, and unchanged in the relaxation-time approximation.", "Our own correction for the longest sound waves, which phono3py's mesh samples poorly, gives 11% of the conductivity.", "The grains' walls are taken to scatter every phonon. The conductivity in grains includes 0.70 W/(m K) of tunnelling, which was calculated again with the walls' scattering added to the modes' widths. The values by axis within one grain include tunnelling.", "Tunnelling isn't calculated again for the mean values without four-phonon scattering and with one isotope of each element, but is held at 0.70 W/(m K).", "By the fitted force constants, the lowest optical mode at Γ is 45 cm⁻¹, moving the atoms mostly along c, with 54% of its kinetic energy on O (15% on O1 and 15% on O6), 26% on V (20% on V1) and 17% on P; and the lowest mode of the waves that double the cell, at q = (1/2, 0, 0), is 33 cm⁻¹, moving the atoms mostly along c, with 47% of its kinetic energy on O (11% on O6 and 11% on O1), 29% on V (19% on V1 and 10% on V2) and 17% on P. Under 40 cm⁻¹ the fit can be off by tens of cm⁻¹, and can hide a weak instability. A mode can be low because its atoms are heavy, so these shares needn't show which atom is held most loosely.", "A separate calculation of its harmonic spectrum, by frozen waves, found no imaginary mode at its own wavevectors.", "The remaining notes are on the crystal's structure and ground state.", "The magnetic order is undecided, since the lowest states are too close to rank with confidence."]}, "run_times": {"this_property": ["Drawing of randomly displaced supercells: 6 s on 4 vCPUs (Intel Xeon).", "r²SCAN+U single point, 36 runs (spin-polarised): from 1.7 min (168 atoms, 4 k-points) to 23 min (280 atoms, 3 k-points) on 16 vCPUs, summing to 4.9 h.", "r²SCAN+U single point, 4 runs (spin-polarised): from 7 s (168 atoms, 4 k-points) to 18 s (280 atoms, 3 k-points) on one H100 GPU, summing to 52 s.", "PBEsol+U single point, 3 runs (56 atoms, spin-polarised): from 27 s (18 k-points) to 4.2 min (64 k-points) on 4 vCPUs, summing to 5.7 min.", "PBEsol+U search for the lowest filling of the orbitals (56 atoms, 4 k-points, spin-polarised, light settings): 13 min on 4 vCPUs (Intel Xeon 6975P-C).", "PBEsol+U relaxation (56 atoms, 24 k-points, spin-polarised, 6 steps): 2.0 min on 4 vCPUs (Intel Xeon Platinum 8488C).", "PBEsol+U single point with band energies (56 atoms, 64 k-points, bands at 73 k-points, spin-polarised): 6 s on one H100 GPU.", "PBEsol+U single point with band energies (56 atoms, 64 k-points, bands at 4 k-points, spin-polarised): 72 s on 4 vCPUs (Intel Xeon 6975P-C).", "PBEsol+U DFPT permittivity and Born charges with their ground state (56 atoms, 48 k-points, 192-point k-mesh for the field's response in a reduced basis, spin-polarised): 11 min on one H100 GPU.", "phono3py and FourPhonon, phonon Boltzmann transport with three-phonon scattering and randomly sampled four-phonon processes, after a fit of force constants to given forces (56 atoms, 75 three-phonon q-points): 15 min on 16 vCPUs (AMD EPYC).", "Together these used 83 vCPU-hours and 12 min of an H100."]}}